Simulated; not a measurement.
{"formula": "LiNbFeGe", "space_group": "F-43m", "property": "refractive index and optical absorption", "method": {"name": "r²SCAN by independent particles, moved to HSE06's gap, without excitons, local fields, phonons or spin–orbit coupling", "program": "dft", "known_error": "In our tests on 54 crystals with direct gaps over 1.2 eV, it missed the refractive index measured below the gap by 3% on average, while Abbe numbers were about a quarter too high, and absorption near the edge was often only half the measured."}, "notes": ["The onsets share the error of HSE06's gap. In our tests on eight compounds of Cr, Fe, Co or Ni without moments, HSE06's gap was always wider than the measured one, by 0.5 to 2.3 eV, about as much as it lay above plain r²SCAN's.", "The remaining notes are on the crystal's structure and ground state.", "r²SCAN puts the magnetic metals Cr, Fe and Co too low in energy beside many of their compounds, so one that has been made can seem unstable, most of all where that element is among its competing phases.", "In an intermetallic compound, boride, carbide or silicide of a transition metal, the gap in r²SCAN can be too wide as well as too narrow."], "caution": "Some of these results are doubtful; see the notes after them.", "structure": {"cell": {"a": 5.865}, "sites": [["Li", "4a", 0, 0, 0], ["Nb", "4c", 0.25, 0.25, 0.25], ["Fe", "4b", 0.5, 0.5, 0.5], ["Ge", "4d", 0.75, 0.75, 0.75]], "relaxed_in": "r²SCAN", "starting_structure": "a calculated one from the Open Quantum Materials Database"}, "values": {"refractive_index_at_long_wavelengths": 4.63, "electronic_permittivity": 21.4, "refractive_index_at_589_nm": 6.98, "abbe_number": null, "onset_of_direct_absorption_at_1_per_μm_eV": 2.08, "onset_above_band_gap_eV": 0.83, "onset_of_direct_absorption_at_10_per_μm_eV": 2.21, "direct_absorption_at_589_nm_per_μm": 1.5, "efficiency_of_an_ideal_solar_cell_0.5_μm_thick_by_direct_absorption_percent": 11.0}, "ground_state": {"method": "r²SCAN", "program": "dft", "energy_above_hull_meV_per_atom": 132, "magnetic_order": "none"}, "notes_on_the_results": {"notes": ["Every transition is moved up by 0.47 eV, which makes the least direct gap 2.04 eV, as in HSE06. The band gap in HSE06 is 1.24 eV, and without phonons nothing is absorbed between the two.", "The transition across r²SCAN's least direct gap, at X, is weak: its Kane energy 2|p|²/m is 0.95 eV, as a mean over polarisations. The first transition at that point whose mean Kane energy is 1 eV or more lies 1.19 eV higher.", "Up to 9 eV, the mean ε₂, smoothed by 0.1 eV, has peaks of 53 at 2.5 eV, 29 at 3.6 eV and 14 at 5.4 eV.", "Light of 589 nm lies above the direct gap, so the index there is the real part of a complex one, which we haven't tested and which can change fast with the wavelength. The index rises by 0.3032 from 656 to 486 nm, for an Abbe number of 19.9, which doesn't count, since the crystal absorbs at or near those wavelengths.", "Sunlight (AM1.5G) offers 37.9 mA/cm² above the band gap of 1.24 eV, of which a film 500 nm thick on a mirror, with no reflection at its front, absorbs 13.0 by direct transitions. With only the radiative loss of a perfect absorber with that gap, a film's efficiency would be 11.0%. With so indirect a gap a real film also absorbs with a phonon's help, as silicon does, and could be far more efficient."]}, "run_times": {"this_property": ["HSE06 single point with band energies (4 atoms, 7×7×7 k-mesh, bands at 5 k-points): 31 s on 16 vCPUs (Intel Xeon).", "r²SCAN single point with independent-particle optics (4 atoms, 7×7×7 k-mesh, 46 bands, k·p interpolation between the k-points): 27 s on 4 vCPUs (Intel Xeon).", "r²SCAN single point with independent-particle optics (4 atoms, 7×7×7 k-mesh, 1 k-point for the optics, 17 empty bands): 10 s on 4 vCPUs (Intel Xeon).", "Together these used 11 vCPU-minutes."]}}